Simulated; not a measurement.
{"formula": "Sr3Sc2(SeO3)6", "space_group": "R-3c", "property": "band gap under pressure", "method": {"name": "r²SCAN, from cells of slightly less and more volume with the shape and atoms relaxed, at 0 K", "program": "dft", "known_error": "In our tests of r²SCAN on nine mostly stiff crystals without moments, the gap's dE/d ln V was on average 1.0 eV from the measured one and its dE/dP 7 meV per GPa, though a soft crystal's error per GPa can be many times that."}, "notes": ["The remaining notes are on the crystal's structure and ground state.", "The gap in r²SCAN is typically 20 to 30% too narrow, by our tests."], "caution": "Some of these results are doubtful; see the notes after them.", "structure": {"cell": {"a": 8.906, "c": 40.398}, "sites": [["Sr", "18e", 0.4133, 0, 0.25], ["Sc", "6a", 0, 0, 0.25], ["Sc", "6b", 0, 0, 0], ["Se", "36f", 0.0063, 0.291, 0.8033], ["O", "36f", 0.0464, 0.2063, 0.0313], ["O", "36f", 0.0646, 0.2397, 0.3895], ["O", "36f", 0.102, 0.2198, 0.2188]], "relaxed_in": "r²SCAN", "starting_structure": "a guess, made by putting other elements into another crystal's structure, and relaxing or resizing it with learned potentials"}, "values": {"gap_slope_with_pressure_meV_per_GPa": -21.2, "gap_slope_with_log_volume_eV": 0.95, "least_direct_gap_slope_with_log_volume_eV": 0.62, "hydrostatic_bulk_modulus_GPa": 44.9}, "ground_state": {"method": "r²SCAN", "program": "dft", "energy_above_hull_meV_per_atom": 0, "band_gap_eV": 4.46, "magnetic_order": "none"}, "notes_on_the_results": {"notes": ["With 2% less and more volume (steps of 0.02 in ln V), and the shape and atoms relaxed, the pressure changes by +0.95 and −0.84 GPa, which is a bulk modulus of 44.9 GPa. Each 1% of volume changes a by 0.15% and c by 0.69%.", "The r²SCAN gap changes by −19 meV when squeezed and by +19 meV when stretched, so dE/d ln V is 0.95 eV and dE/dP is −21.2 meV per GPa.", "The least direct gap changes by −11 meV when squeezed and by +14 meV when stretched, so its dE/d ln V is 0.62 eV and its dE/dP is −13.9 meV per GPa.", "A slope of under 1 eV in the volume is within the method's error, so even its sign is unsure."]}, "run_times": {"this_property": ["r²SCAN relaxation in a fixed cell, 5 runs (58 atoms, 49 k-points): from 30 s (2 steps) to 1.7 min (5 steps) on 16 vCPUs (Intel Xeon), summing to 4.4 min.", "r²SCAN single point with band energies, 3 runs (58 atoms, 16 k-points): from 40 s to 70 s (both of those: bands at 24 k-points) on 16 vCPUs (Intel Xeon), summing to 2.5 min.", "Together these used 1.9 vCPU-hours."]}}